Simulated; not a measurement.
{"formula": "SrPtAu2In", "space_group": "Imm2", "property": "optical response and colour of a metal", "method": {"name": "r²SCAN", "program": "dft", "known_error": "In our tests on 21 metals, its reflectance near 633 nm missed the measured one by 4 percentage points in the median, but by 19 to 28 in copper, TiN and AuAl₂, and in an earlier test by 38 in VN."}, "notes": ["The spectrum is that of independent particles, without local fields or spin–orbit coupling. The free electrons' damping isn't calculated, but taken as 0.1 eV. The transitions between bands are smeared by 0.1 eV, and their lifetimes, which would smooth peaks and dips, are left out.", "A reflectance is a flat surface's at normal incidence, and the colour is that of its mirror reflection in daylight. They and ε are means over polarisations. The film is free-standing and has that mean ε, and the sunlight is AM1.5G. The sphere is far smaller than the wavelength, and a value for a range is a mean over photon energy.", "r²SCAN puts the filled d bands of Au too high, so any transitions from them begin too low, in a true metal by some tenths of an eV.", "The lowest plasmon is taken as the first energy at which ε₁ rises through zero with an ε₂ under 2, or under 5 if that zero is sharp. The strongest peak of energy loss can lie far higher. Over 8 eV ε₁ often grazes zero, so the plasmon can be many eV wide, and another zero could have counted. Its energy hasn't been tested against measurement."], "values": {"unscreened_plasma_energy_of_free_electrons_eV": 5.17, "least_unscreened_plasma_energy_over_polarisations_eV": 4.82, "polarisation_of_plasmon_and_onset": "along b", "lowest_plasmon_eV": 10.55, "interband_onset_eV": null, "reflectance_percent": {"450 nm": 52, "550 nm": 54, "633 nm": 59, "650 nm": 60}, "permittivity_at_633_nm": {"ε1": -6.6, "ε2": 12}, "interband_ε2": {"0.5 eV": 56, "0.75 eV": 34, "1 eV": 33, "1.25 eV": 21, "1.5 eV": 16, "2 eV": 11, "3 eV": 7.9, "5 eV": 5.0}, "plasmonic_quality_−ε1/ε2_at_633_nm": 0.55, "colour_CIELAB": {"L*": 79, "a*": 2, "b*": 2, "C*": 3}, "sunlight_absorbed_by_an_opaque_piece_percent": 37, "daylight_through_a_10_nm_film_percent": 35, "width_of_hyperbolic_range_eV": 0.0, "absorption_of_a_small_sphere_in_water_um2_per_um3": {"400 to 700 nm": 25, "700 to 1350 nm": 6.3}, "mean_interband_ε2_from_800_to_2500_nm": 29}, "structure": {"cell": {"a": 4.082, "b": 4.416, "c": 12.626}, "sites": [["Sr", "2a", 0, 0, 0], ["Pt", "2a", 0, 0, 0.4043], ["Au", "2a", 0, 0, 0.614], ["Au", "2b", 0, 0.5, 0.2725], ["In", "2b", 0, 0.5, 0.7584]], "relaxed_in": "r²SCAN", "starting_structure": "a calculated one from the Alexandria database"}, "ground_state": {"method": "r²SCAN", "program": "dft", "energy_above_hull_meV_per_atom": 98, "magnetic_order": "none"}, "notes_on_the_results": {"notes": ["The free electrons' plasma energy is 5.17 eV (4.8 along a, 5.6 along b and 5.1 along c). The plasmon is given for light polarised along b, where the crystal conducts best. That polarisation's ε₁ first rises through zero at 4.11 eV, but with an ε₂ of 4.9 that is too damped to count as a plasmon. With such a loss a zero counts only if its width is under a fifth of its energy, and this one's width is 3.80 eV. The lowest zero that is sharp, or has little loss, is the plasmon at 10.55 eV.", "For light polarised along b, the ε₂ of the transitions between bands is already over 1 at 0.3 eV, the lowest energy that is looked at, so no onset is given. A clear window, in which it stays under 1 just above the plasmon, is looked for only where the plasmon lies under 5 eV.", "At 633 nm, by axis, ε is −1.3 + 11i along a, −7.1 + 14i along b and −12 + 11i along c. Depending on the polarisation, it reflects 47% along a, 60% along b and 71% along c, a contrast of 24 points.", "The absorption of a small sphere of it in water has no strong, clear peak between 0.5 and 5 eV, but rises to 84 μm² per μm³ by 5 eV. The sphere's plasmon needs ε₁ near −3.5 and a small ε₂.", "From 4.12 eV to 5.49 eV, ε₁ is negative for one polarisation and positive for another, and that is the widest of several such stretches. But to count as hyperbolic it has to be larger in size than ε₂ in both, and no such range is 0.05 eV wide. Within that stretch it comes nearest at 5.28 eV, where ε is −1.4 + 4.7i along a, 0.49 + 5.1i along b and −1.9 + 4.1i along c."]}, "run_times": {"this_property": ["r²SCAN single point with independent-particle optics (5 atoms, 540 k-points, 270-point k-mesh for the optics, 85 bands, k·p interpolation between the k-points): 86 s on 4 vCPUs (Intel Xeon)."]}}